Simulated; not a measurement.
{"material": "amorphous Ga₇Te₇₈Se₁₅", "nominal_atomic_percent": {"Ga": 7.0, "Se": 15.0, "Te": 78.0}, "how_its_cells_were_made": "A learned potential (a NEP) cooled 6 melts of about 100 atoms (starting temperature 1200 K) at 0.7 K/ps, under 0.3 GPa, and another, PET-MAD, annealed them. VASP, in r²SCAN+rVV10 without spin, then relaxed each glass's atoms and volume at 0 K. The melts were cooled under a load, which was chosen to bring six trial glasses near their measured densities. So fast a quench leaves more disorder than a real glass has, and the composition may really crystallise or unmix.", "cell": "Number 1 of 6. One cell's values scatter about the glass's.", "atoms_in_the_cell": {"Ga": 6, "Se": 15, "Te": 76}, "structure": {"method": "A learned potential's quench, last relaxed in r²SCAN+rVV10 by our DFT code.", "cubic_cell_side_angstrom": 15.189, "positions_angstrom": {"Ga": [[1.14, 12.63, 13.4], [3.76, 14.57, 5.79], [0.35, 14.68, 5.94], [0.39, 12.15, 9.9], [1.57, 5.24, 9.65], [3.23, 6.22, 1.74]], "Se": [[1.26, 8.42, 6.55], [14.54, 5.89, 10.33], [5.33, 10.18, 5.8], [3.76, 4.07, 0.8], [15.15, 3.96, 1.07], [7.6, 1.62, 1.81], [14.17, 14.29, 3.98], [2.11, 1.17, 5.43], [14.13, 11.36, 8.17], [3.09, 11.55, 12.43], [2.67, 6.04, 4.06], [5.17, 14.52, 3.84], [3.18, 6.95, 10.01], [1.54, 4.51, 7.34], [14.37, 12.47, 11.98]], "Te": [[7.86, 5.2, 0.97], [5.72, 14.56, 7.51], [13.78, 3.22, 6.85], [7.52, 2.4, 4.68], [4.57, 4.38, 4.45], [0.0, 8.48, 4.28], [4.7, 14.01, 15.16], [13.72, 7.99, 0.97], [3.07, 7.27, 13.11], [5.8, 4.14, 11.88], [5.04, 5.7, 8.7], [8.57, 4.93, 3.73], [11.33, 9.91, 5.32], [6.65, 8.01, 8.96], [14.39, 0.45, 12.79], [8.71, 3.05, 9.15], [6.44, 6.44, 4.81], [14.31, 14.96, 8.22], [12.84, 0.9, 0.08], [8.62, 14.53, 1.38], [6.42, 11.46, 2.81], [6.21, 2.4, 14.04], [7.88, 10.51, 11.97], [9.41, 5.76, 9.38], [4.76, 13.34, 9.78], [0.1, 11.95, 0.53], [9.87, 3.14, 0.8], [11.0, 14.76, 11.08], [10.41, 0.71, 7.82], [1.93, 10.11, 10.62], [0.03, 6.76, 12.66], [5.71, 7.41, 1.74], [11.12, 14.64, 2.52], [11.21, 6.14, 7.21], [11.84, 4.98, 14.89], [14.77, 9.58, 12.29], [5.67, 8.16, 14.16], [11.34, 2.26, 5.79], [7.39, 6.14, 12.94], [14.81, 1.52, 1.82], [4.65, 9.79, 8.22], [6.72, 3.26, 7.26], [7.8, 11.0, 5.91], [11.27, 13.44, 6.67], [1.7, 14.3, 9.25], [1.75, 3.9, 14.47], [10.83, 10.24, 2.56], [11.4, 2.68, 11.64], [14.72, 8.86, 8.35], [12.96, 6.83, 4.62], [11.01, 7.37, 1.11], [1.97, 8.05, 0.39], [8.7, 1.45, 13.2], [7.81, 15.12, 11.05], [11.05, 8.51, 10.09], [1.74, 15.17, 13.83], [8.19, 9.38, 2.19], [2.09, 12.57, 6.33], [5.07, 0.37, 11.54], [8.07, 11.15, 8.83], [14.23, 11.7, 4.13], [14.39, 2.99, 11.49], [4.59, 11.33, 0.72], [9.42, 13.63, 4.63], [14.1, 4.32, 4.39], [9.38, 8.17, 6.18], [10.82, 5.41, 12.29], [8.44, 12.48, 13.9], [1.76, 11.54, 3.71], [11.02, 13.09, 13.33], [10.04, 8.92, 12.66], [10.87, 11.03, 8.9], [3.39, 0.0, 2.09], [13.2, 10.41, 14.84], [2.25, 3.01, 10.94], [2.48, 2.26, 8.17]]}}, "density": {"method": "The volume that VASP's r²SCAN+rVV10 gave after the learned potential's quench.", "known_error": "It was about 4% under the measured density in 32 chalcogenide glasses and films.", "g_per_cm3": 5.36}, "thermal_conductivity": {"method": "Calculated by the harmonic theory of Allen and Feldman, in r²SCAN+rVV10 without spin, by our plane-wave PAW DFT code. That relaxed the cell's atoms again at its volume, to 0.003 eV/Å, and found its force constants by perturbation theory, at 420 eV and Γ. They were interpolated to 4×4×4 wavevectors. The long-ranged forces of the Born charges are left out in this cell, where the filled and empty levels at that k-point, which may be a defect's, lie within 0.5 eV, and the levels there are smeared by 0.05 eV. A mode's diffusivity sums its couplings to the others by the heat flux, and we gave that sum's delta function a Gaussian's standard deviation of 0.27 meV, which is four spacings of the lower half of the modes. The modes have Bose–Einstein statistics, and the structure is frozen at every temperature. Anharmonicity, the long free paths of sound waves, any electrons' heat and a film's interfaces are left out.", "known_error": "It usually reads low, and it failed its check on changes. For about 35 chalcogenide glasses and films at room temperature, it gave a median of about 0.75 of the measured value, and 0.6 to 1.15 for eight in ten. Most bulk selenides read about 0.7, as did Ge₂Sb₂Te₅, the best-measured film, while one laboratory's films and two Te-rich glasses mostly read high. It followed the changes among bulk Ge–Ga–Se glasses, but among like tellurides it did worse than assuming none. Other temperatures are unchecked, and many such glasses soften or crystallise below 600 K.", "cautions": ["Some of these results are doubtful; see the notes after them."], "at_300_k_w_per_m_k": 0.121, "along_x_y_and_z_at_300_k_w_per_m_k": [0.101, 0.127, 0.135], "by_temperature_w_per_m_k": {"100 K": 0.115, "150 K": 0.119, "200 K": 0.12, "250 K": 0.12, "300 K": 0.121, "400 K": 0.121, "500 K": 0.121, "600 K": 0.121}, "notes_on_the_results": {"cautions": ["In this cell, some interpolated modes away from Γ are imaginary, and are left out."]}}, "run_times": ["r²SCAN+rVV10 relaxation, perturbation theory and Allen–Feldman sums in our DFT code (97 atoms): 6,045 s on 16 vCPUs (AMD EPYC)."]}